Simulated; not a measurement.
{"formula": "LiSn2As2", "space_group": "R-3m", "property": "relaxed structure and ground state", "method": {"name": "optB86b-vdW", "program": "VASP 6.6.1", "in_general": "The crystal is relaxed with density functional theory in VASP, a plane-wave PAW code, using optB86b-vdW, a nonlocal van der Waals functional, with spin. DFT starts from a learned potential's guess (PET-MAD or PET-OMat) where that lies near the starting structure, and from the starting structure too where the guess goes far. A few collinear magnetic orders are tried wherever a moment survives, and the relaxation keeps the starting symmetry unless such an order lowers it. All this is at 0 K, for perfectly ordered crystals, without zero-point energy, spin–orbit coupling or a Hubbard U. VASP gives the energies, forces and stresses, and our own optimiser moves the atoms and the cell, with the stress corrected for the finite cutoff.", "caveats": ["The real crystal has Sn in place of some of this Li. This is the ideal LiSn₂As₂."]}, "values": {"volume_Å3_per_atom": 23.48, "density_g_per_cm3": 5.58, "formation_energy_eV_per_atom": -0.275, "band_gap_eV": 0.0, "magnetic_order": "none"}, "structure": {"cell": {"a": 4.013, "c": 25.257}, "sites": [["Li", "3a", 0, 0, 0], ["Sn", "6c", 0, 0, 0.2148], ["As", "6c", 0, 0, 0.396]], "relaxed_in": "optB86b-vdW", "starting_structure": "a calculated one, made by putting other elements into a structure from the Materials Project or the Crystallography Open Database and relaxing it with the learned potential PET-OMat", "before_relaxation": {"space_group": "R-3m", "cell": {"a": 4.015, "c": 26.041}, "sites": [["Li", "3a", 0, 0, 0], ["Sn", "6c", 0, 0, 0.2144], ["As", "6c", 0, 0, 0.3977]]}}, "notes_on_the_results": {"notes": ["Relaxed LiSn₂As₂: space group R-3m, 5 atoms in the primitive cell, 23.48 Å³ per atom, 5.58 g/cm³", "Neighbours: Li has 6 As at 2.81 Å [LiAs₆ octahedron]. Sn has 3 As at 2.71 Å and 3 Sn at 3.36 Å. As has 3 Sn at 2.71 Å and 3 Li at 2.81 Å. The shortest Li–Sn distance is 3.79 Å.", "The strongest bonds, judged by their lengths, form layers, and the shortest contact between those is Sn–Sn at 3.36 Å.", "Formation energy: −0.275 eV per atom, from bcc Li (space group Im-3m), white Sn (space group I4_1/amd; optB86b-vdW puts this form 23 meV per atom lower than grey Sn) and grey As (space group R-3m).", "Magnetism: no moments survive from a start with parallel spins.", "Band gap (optB86b-vdW): none, so it is a metal. The density of states at the Fermi level, averaged over about 0.1 eV, is 0.33 per eV per atom."]}, "run_times": {"this_calculation": ["The learned potential PET-MAD, first guess at the structure, which DFT may not use (5 atoms): 10 s on 4 vCPUs (Intel Xeon).", "VASP, optB86b-vdW single point (5 atoms, 49 k-points, spin-polarised, light settings): 28 s on 16 vCPUs (AMD EPYC).", "The learned potential PET-OMat, finite-difference Hessian to precondition DFT's relaxation, 2 runs (5 atoms): 8 s each on 4 vCPUs (AMD EPYC).", "VASP, optB86b-vdW relaxation, 2 runs (5 atoms): 2.6 min (200 k-points, 5 steps) and 2.8 min (400 k-points, 4 steps) on 16 vCPUs (AMD EPYC).", "VASP, optB86b-vdW single point with band energies (5 atoms, 400 k-points, bands at 150 k-points): 1.9 min on 16 vCPUs (AMD EPYC).", "Together these used 2.1 vCPU-hours."]}}